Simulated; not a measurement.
{"formula": "Sr2AlNbO6", "space_group": "Fm-3m", "property": "refractive index and optical absorption", "method": {"name": "r²SCAN by independent particles, moved to HSE06's gap, without excitons, local fields, phonons or spin–orbit coupling", "program": "dft", "known_error": "In our tests on 54 crystals with direct gaps over 1.2 eV, it missed the refractive index measured below the gap by 3% on average, while Abbe numbers were about a quarter too high, and absorption near the edge was often only half the measured."}, "notes": ["The onsets share the error of HSE06's gap. In our tests on 35 oxides of early transition metals to which it gave over 4 eV, HSE06's gap was always wider than the measured one, mostly an edge of absorption, by 1.0 eV on average.", "The remaining notes are on the crystal's structure and ground state.", "In a wide-gap oxide of Ti, V, Nb, Ta, Mo or W, the gap in r²SCAN is typically 0 to 15% below the measured edge of absorption, by our tests."], "structure": {"cell": {"a": 7.787}, "sites": [["Sr", "8c", 0.25, 0.25, 0.25], ["Al", "4a", 0, 0, 0], ["Nb", "4b", 0.5, 0.5, 0.5], ["O", "24e", 0.2455, 0, 0]], "relaxed_in": "r²SCAN", "starting_structure": "a calculated one from the Alexandria database"}, "values": {"refractive_index_at_long_wavelengths": 2.04, "electronic_permittivity": 4.16, "refractive_index_at_589_nm": 2.09, "abbe_number": 30, "onset_of_direct_absorption_at_1_per_μm_eV": 4.75, "onset_above_band_gap_eV": 0.23, "onset_of_direct_absorption_at_10_per_μm_eV": 5.21, "direct_absorption_at_589_nm_per_μm": 0, "efficiency_of_an_ideal_solar_cell_0.5_μm_thick_by_direct_absorption_percent": 0.0}, "ground_state": {"method": "r²SCAN", "program": "dft", "energy_above_hull_meV_per_atom": 0, "magnetic_order": "none"}, "notes_on_the_results": {"notes": ["Every transition is moved up by 1.02 eV, which makes the least direct gap 4.52 eV, as in HSE06. That is also its band gap.", "The transition across r²SCAN's least direct gap, at Γ, is forbidden or nearly so: its Kane energy 2|p|²/m is under 0.01 eV. The first transition at that point whose mean Kane energy is 1 eV or more lies 0.61 eV higher.", "Up to 12 eV, the mean ε₂, smoothed, has peaks of 9.2 at 6.0 eV, 5.5 at 9.9 eV and 6.0 at 10.7 eV.", "The remaining notes are on the crystal's structure and ground state.", "The crystal's relaxation began in space group I4/m with 10 atoms in the primitive cell, and ended within 0.03 Å of the higher symmetry of space group Fm-3m."]}, "run_times": {"this_property": ["HSE06 single point (10 atoms, 4×4×4 k-mesh): 6 s on 16 vCPUs (AMD EPYC).", "r²SCAN single point with independent-particle optics, 2 runs (10 atoms, 5×5×5 k-mesh): 8 s (1 k-point for the optics, 31 empty bands) and 2.1 min (43 empty bands) on 4 vCPUs (AMD EPYC).", "Together these used 10 vCPU-minutes."]}}